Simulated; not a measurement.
{"formula": "Sr3In2P4", "space_group": "Pnnm", "property": "point defect", "of": {"defect": "Sr vacancy", "site": ["Sr", "4g", 0.2883, 0.1985, 0]}, "method": {"name": "r²SCAN+rVV10 supercell at one k-point, searched from several starting structures in PBEsol, corrected for its size, and set against HSE06's band edges", "program": "VASP 6.6.1, with our DFT code for the band edges and the permittivity, and pydefect 0.10.1 for the correction", "known_error": "This sort of defect wasn't checked systematically, but donors' levels deeper than 0.1 eV were 0.4 eV from measured ones on average, and anion vacancies' 0.6 eV, and localised holes were up to 0.8 eV too deep; formation energies were 0.5 eV off for Schottky and Frenkel pairs, nearly all in halides, and a like calculation of neutral oxygen vacancies was 0.8 eV off."}, "notes": ["Charges from +2 to −2 were calculated, in a supercell of 72 atoms whose images lie 11.0 Å apart. There, at one mean-value k-point, away from Γ, VASP relaxed 24 defect structures with PBEsol, and then, with r²SCAN+rVV10, the best at each charge that the defect held. A relaxation stops, often at its first step in the second functional, once it is predicted to gain under 4 meV more in the first or 8 meV in the second, and that gain is counted. One that runs out of steps may have up to 50 meV left. The size correction (after Kumagai and Oba) uses a static permittivity of 14.8 to 17.5 by axis. Of two sites it is on the one that is lowest at a charge of −2, by 0.33 eV in PBEsol. Its other charges were started only there, and on another site its levels may differ.", "At a charge of 0 or above, the vacancy's holes can bond the anions around it in many ways. So further starting structures brought those anions together, or moved one towards the empty site. The most promising new structures, if any, were also relaxed in r²SCAN+rVV10, and count where it finds them clearly lower. A still lower one isn't ruled out.", "Only the nearest neighbours are listed, so longer bonds may be left out."], "caution": "Some of these results are doubtful; see the notes after them.", "structure": {"cell": {"a": 6.849, "b": 16.289, "c": 4.297}, "sites": [["Sr", "2a", 0, 0, 0], ["Sr", "4g", 0.2883, 0.1985, 0], ["In", "4g", 0.1341, 0.4146, 0], ["P", "4g", 0.2388, 0.5676, 0], ["P", "4g", 0.2453, 0.8339, 0]], "relaxed_in": "r²SCAN+rVV10", "starting_structure": "a calculated one from the Materials Project"}, "values": {"host_band_gap_eV": 1.33, "stable_charges": [0, -1, -2], "further_charges_may_be_stable": true, "transition_levels": [{"charges": "0/-1", "above_valence_band_eV": null, "below_conduction_band_eV": null}, {"charges": "-1/-2", "above_valence_band_eV": 0.21, "below_conduction_band_eV": 1.12}], "formation_energy_with_fermi_level_at_valence_band_top_eV": {"0": null, "-1": 3.07, "-2": 3.28}, "formation_energy_with_fermi_level_in_mid_gap_eV": 1.95, "growth_for_these_energies": {"favours_the_defect": "most", "chemical_potentials_from_elements_at_0_K_eV": {"Sr": -2.4}, "in_equilibrium_with": ["solid SrIn₂P₂ from the Materials Project", "solid SrP₃ from the Materials Project"]}, "opposite_growth": {"chemical_potentials_from_elements_at_0_K_eV": {"Sr": -1.79}, "in_equilibrium_with": ["solid SrIn₂P₂ from the Materials Project", "solid Sr₃InP₃ from the Materials Project"], "adds_to_formation_energy_eV": 0.61}, "unpaired_electrons": {"-1": 1, "-2": 0}}, "ground_state": {"method": "r²SCAN+rVV10", "program": "our DFT code", "energy_above_hull_meV_per_atom": 0, "magnetic_order": "none"}, "notes_on_the_results": {"notes": ["Aligned by the mean electrostatic potential, HSE06's valence-band top lies 0.27 eV below r²SCAN+rVV10's, and its conduction-band bottom 0.09 eV above r²SCAN+rVV10's, whose gap is 0.97 eV with the supercell's settings. Unless it is said below, a deep level stays put while those edges move, so its depth changes by that edge's shift.", "The level (0/−1) isn't given: a further hole may well be held like the one before it, but this method can't show how deeply. At the level (−1/−2) the hole is localised on a single P (one with 2 In and 3 Sr neighbours). Its energy is taken from the orbital that it empties, in the distorted cell with that orbital filled, since r²SCAN would spread it out, and moves with the valence-band top from r²SCAN to HSE06. In our tests holes that spread this far over their neighbours came out 0.2 to 0.3 eV too deep in a cell of the usual size. So this acceptor may really be shallow. It isn't known whether the defect can turn positive.", "At a charge of −2, its 6 nearest P (at first 3.03 to 3.69 Å away) move by up to 0.2 Å outwards, and its 3 nearest In (at first 3.69 Å away) move about 0.1 Å inwards. At a charge of −1 the defect has the localised hole. 32% of its orbital is on one P, with 16% in all on two more P nearby. The first P's 2 bonds to In, of 2.54 Å, lengthen by 0.02 Å, and its 3 bonds to Sr, of 2.92 to 2.99 Å, lengthen by 0.06 Å.", "At a charge of 0 it or the atoms near it can rearrange, but the best such structure that was found misses being stable by 0.03 eV where it comes nearest: one P atom nearby moves 1.1 Å towards the site, and then has 1 P at 2.29 Å and 2 In at 2.61 to 2.73 Å, while one other P atom moves 1.1 Å towards the site.", "The following capture's numbers are only for information, and aren't settled, since the carrier is loosely trapped, and in GaN such a one's emission came out 0.8 eV too low. At a charge of −1 the defect can capture an electron from the conduction-band bottom, which frees 1.12 eV. The atoms then move, by 2.0 amu^½ Å in mass-weighted distance, and give 0.19 eV to phonons, so the emission peaks at 0.93 eV. Of that relaxation, 0.08 eV is the correction for the cell's size, mostly for the ions' polarisation beyond it. The motion and its forces are only those within the cell. By the forces that set off that motion, the phonons' mean energy is 25 meV, and so the Huang–Rhys factor is 7.6. That makes the band 0.16 eV wide at half its height in the cold, and 0.24 eV at 300 K. The two states' parabolas cross 1.1 eV up, which is the classical barrier to capture without light. Any error in HSE06's gap passes into these energies.", "These further numbers aren't settled. A state at a charge of +2 isn't counted, since this method can't put a further, loosely held hole on the same footing as the trapped first one. If it is counted, then by r²SCAN+rVV10's own states, at +2, +1, 0 and −2, without the trapped one, (+2/0) lies 0.10 eV above the valence-band top, and (0/−2) lies 0.10 eV above the valence-band top.", "With the Fermi level at the valence-band top, In on Sr's site and a distant vacancy of In together cost 1.1 eV less, so there this vacancy may turn into such a pair.", "These numbers aren't settled, and are only for information. With the Fermi level at the valence-band top, the formation energy came out at 3.05 eV or less at a charge of 0. A bound isn't a run's energy, but that of the next charge with a weakly bound carrier added.", "With the Fermi level at the valence-band top, the formation energy is 3.85 eV at a charge of +1. By these runs that charge is never stable, and in a larger cell the defect may not keep it.", "The remaining notes are on the crystal's structure and ground state.", "Learned potentials relaxed some other structures of this formula and put them higher, and DFT didn't calculate them, so one may still be lower.", "At its size, the gap in r²SCAN+rVV10 is typically 20 to 40% too narrow, by our tests, and can be under half the real one."]}, "run_times": {"this_property": ["Our DFT code, r²SCAN single point, 2 runs (18 atoms): 14 s (24 k-points) and 25 s (84 k-points) on 4 vCPUs (AMD EPYC).", "Our DFT code, r²SCAN single point with band energies (18 atoms, 24 k-points, bands at 44 k-points): 10 s on 16 vCPUs (AMD EPYC).", "Our DFT code, r²SCAN single point with band energies (18 atoms, 24 k-points, bands at 4 k-points): 10 s on 4 vCPUs (AMD EPYC).", "Our DFT code, HSE06 single point (18 atoms, 30 k-points): 86 s on 32 vCPUs (AMD EPYC).", "Our DFT code, r²SCAN single point with band energies (18 atoms, 64 k-points, bands at 4 k-points): 21 s on 4 vCPUs (AMD EPYC).", "Our DFT code, r²SCAN DFPT Γ-point phonons, permittivity and Born charges with their ground state (18 atoms, 48 k-points, 234-point k-mesh for the density and further k-points of its own for the field's response): 3.0 min on 16 vCPUs (AMD EPYC).", "pydefect, finite-size charge corrections, 23 runs: 2 to 5 s each on 4 vCPUs, summing to 57 s.", "Its runs, timed or not, include those on the perfect crystal, and any on an element, but not those behind its hull of competing phases."]}}